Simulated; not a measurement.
{"property": "XPS core-level shifts at a defect", "host": "4H-SiC", "formula": "SiC", "space_group": "P6_3mc", "defect": "an interstitial Si", "symbol": "Si_i(0)", "charge": 0, "series": ["Core-level shifts of the host's atoms around native defects in 4H-SiC"], "method": "Every value is calculated by DFT, and not measured, in the plane-wave PAW program VASP 6.6.1. The cell has 160 sites, on a lattice from r²SCAN in our DFT code, with one mean-value k-point, a cutoff of 410 eV and the PAW files C and Si_GW. The start is the lowest state of this charge in an earlier search of many sites, shapes and spins, in r²SCAN and HSE06. Its relaxation is in the meta-GGA r²SCAN, as a closed shell. That state's bonds, charges and core levels are used to choose at most three atoms, within 5.5 Å of the defect. On that structure, r²SCAN, the screened hybrid HSE06 and the GGA PBEsol give each one's binding energy as the difference of two total energies (ΔSCF), without and with a whole core hole. Its electron leaves the cell, the valence electrons relax, and the atoms and the other core electrons are held. The hole has no spin, and there is no spin–orbit coupling. Such an energy holds a constant of the PAW file, so only its shift is given, from a reference in the same supercell. Our own code aligns each cell with the perfect one by its far atoms' core levels, and takes out the potential of a charged defect's images, as Kumagai and Oba's point charges (Phys. Rev. B 89, 195205) in the crystal's calculated static permittivity. Bader charges are from critic2, with the smooth valence density summed in the whole density's basins, so they can differ from all-electron ones. The warm-ups start from neutral atoms' density, which in a charged cell draws a harmless warning from VASP's mixer (BRMIX).", "definitions": "A positive shift is to a higher binding energy. It's that between two peaks of one sample, with one Fermi level, in the limit of few defects. A defect that moves the Fermi level also moves all the peaks together, which isn't counted. A charged defect's own potential is counted, with no screening by free carriers or by a nearby defect of the other sign. The initial-state part is from the Kohn–Sham core level in the ground state, and the screening part is the rest, which is negative where the electrons screen the hole better than at the reference. The final state is the one that an SCF with a closed shell reached, and there are no satellites, widths or intensities. Few atoms lie beside a dilute defect, so a shift doesn't show that its peak could be seen. A small v is a vacancy.", "lab_check": "This method missed its lab check, whose mark was a mean miss of 25%. On 36 shifts of a host's atom with one or two known bonds changed, r²SCAN's mean miss was 0.63 eV, or 56% of the measured shifts' mean size (59% in HSE06 and 52% in PBEsol). Of the 34 that were measured at 0.3 eV or more, it gave 33 the right sign and 1 almost no shift, but it gave the smaller shift of Si–H in silicon the wrong sign. All are lines of O, C, Si, Ge or As, so no metal's line was checked, and none was measured at a lone defect in a bulk crystal. They are of the same bond at a surface, at an interface or in a film, where its strain, screening and charge differ. Our shift was too large in 13 of the 14 where our defect was charged (mostly O–H), and too small in 15 of the 22 where it was neutral. On 6 shifts between two forms of a guest, mostly in heavily doped or implanted samples, r²SCAN's mean miss was 2.55 eV (89%), with every sign right. Most of that miss is from two shifts in SiO₂ between forms of opposite charge, which it made about 2.5 times too large.", "known_error": "In our tests in r²SCAN, a cell about twice as large moved 35 shifts at 16 charged defects by a mean 0.02 eV (1.5% of their mean size) and at most 0.08, and 12 shifts at 6 neutral ones by a mean 0.04 eV (6%) and at most 0.15, at a deep defect in silicon. A cutoff of 600 eV with harder PAW files for the light elements moved 20 shifts by a mean 0.01 eV (0.7%). Like atoms' core levels in the perfect cells differ by up to 0.04 eV, and mostly by under 0.01, so a shift of under 0.1 eV means little. Searching 47 defects again, with three times the random moves, found a state that was over 0.1 eV lower at 5 of their 154 stable charges (3%), all in oxides.", "notes": ["In our tests on a few gas molecules, the frozen core of this PAW file for Si made Si 2p shifts about 10% larger than all-electron ΔSCF's in PySCF with bonds to F or Cl, and about 20% with bonds to O."], "lines": [{"line": "Si 2p", "atom": "Si1", "which": "part of the defect itself, on no site of Si's own or sharing one", "neighbours_in_r²SCAN": "3 C at 1.78 to 1.97 Å and 4 Si at 2.15 to 2.40 Å", "Bader_charge_in_r²SCAN_e": 1.47, "against": "the mean line of Si's sites in the perfect crystal", "shift_eV": {"r²SCAN": -0.95, "HSE06": -0.95, "PBEsol": -0.84}, "agreement_between_methods": "The three methods agree on the sign. They span 0.11 eV, or 12% of their mean size.", "parts_in_r²SCAN_eV": {"initial_state": -0.58, "screening": -0.37}, "alignment_and_images_included_in_r²SCAN_eV": 0.13, "reference_sites_in_r²SCAN": [{"share": 0.5, "neighbours": "4 C at 1.88 to 1.89 Å", "Bader_charge_e": 2.74, "shift_from_the_mean_eV": -0.02}, {"share": 0.5, "neighbours": "4 C at 1.89 to 1.90 Å", "Bader_charge_e": 2.73, "shift_from_the_mean_eV": 0.02}]}, {"line": "C 1s", "atom": "C6", "which": "the C whose bonds the defect changes most, or one of several such, which is on or near a site of its own, 1.9 Å from the nearest part of the defect", "neighbours_in_r²SCAN": "5 Si at 1.89 to 2.03 Å", "Bader_charge_in_r²SCAN_e": -2.81, "against": "the line of C on the same kind of site in the perfect crystal", "shift_eV": {"r²SCAN": 0.85, "HSE06": 0.87, "PBEsol": 0.84}, "shift_from_the_mean_line_of_all_its_sites_eV": {"r²SCAN": 0.88, "HSE06": 0.9, "PBEsol": 0.86}, "agreement_between_methods": "The three methods agree on the sign. They span 0.03 eV, or 4% of their mean size.", "parts_in_r²SCAN_eV": {"initial_state": 1.13, "screening": -0.28}, "alignment_and_images_included_in_r²SCAN_eV": 0.13, "reference_sites_in_r²SCAN": [{"share": 0.5, "neighbours": "4 Si at 1.88 to 1.90 Å", "Bader_charge_e": -2.73, "shift_from_the_mean_eV": -0.03}, {"is_this_atom's": true, "share": 0.5, "neighbours": "4 Si at 1.89 Å", "Bader_charge_e": -2.73, "shift_from_the_mean_eV": 0.03}]}, {"line": "Si 2p", "atom": "Si11", "which": "of the Si at and around the defect, the one with the largest positive initial-state shift, which is bonded to the defect's own Si", "neighbours_in_r²SCAN": "4 C at 1.88 to 1.95 Å and 1 Si at 2.40 Å", "Bader_charge_in_r²SCAN_e": 2.7, "against": "the line of Si on the same kind of site in the perfect crystal", "shift_eV": {"r²SCAN": 0.08, "HSE06": 0.1, "PBEsol": 0.09}, "shift_from_the_mean_line_of_all_its_sites_eV": {"r²SCAN": 0.06, "HSE06": 0.08, "PBEsol": 0.07}, "agreement_between_methods": "The three methods agree that it's within 0.1 eV of zero. They span 0.02 eV.", "parts_in_r²SCAN_eV": {"initial_state": 0.23, "screening": -0.15}, "alignment_and_images_included_in_r²SCAN_eV": 0.13, "reference_sites_in_r²SCAN": [{"is_this_atom's": true, "share": 0.5, "neighbours": "4 C at 1.88 to 1.89 Å", "Bader_charge_e": 2.74, "shift_from_the_mean_eV": -0.02}, {"share": 0.5, "neighbours": "4 C at 1.89 to 1.90 Å", "Bader_charge_e": 2.73, "shift_from_the_mean_eV": 0.02}]}], "structure_in_r²SCAN": {"shape": "One Si lies between the sites, with 3 C at 1.78 to 1.97 Å and 4 Si at 2.15 to 2.40 Å. One Si lies between the sites, with 3 C at 1.77 to 2.04 Å and 5 Si at 2.15 to 2.56 Å. A 4-fold site of Si is empty, 1.06 Å from the Si and 1.25 Å from the Si. Those two atoms are 2.15 Å apart. The empty site of Si is of kind 2 of 2, which has 4 C at 1.89 to 1.90 Å in the perfect crystal.", "largest_force_eV_per_Å": 0.03, "triplet_above_the_closed_shell_at_this_structure_and_k_point_eV": 1.61, "nearest_and_most_shifted_atoms": {"columns": "atom, x, y and z (Å from the defect's middle), Bader charge (e), and initial-state shift (eV; C 1s and Si 2p) from its own site in the perfect crystal, or for one of the defect's own atoms from its reference", "rows": ["Si1 0.000 0.516 -0.914 +1.47 -0.58", "Si2 -0.001 -0.788 0.791 +1.52 -0.44", "C3 0.002 0.219 2.250 -2.77 +0.30", "C4 0.001 2.267 -0.618 -2.80 -0.02", "C5 1.555 -0.624 -0.516 -2.81 +1.12", "C6 -1.554 -0.633 -0.512 -2.81 +1.13", "Si7 0.000 2.151 -2.551 +2.72 +0.09", "Si8 1.500 -2.447 0.147 +2.70 +0.17", "Si9 -1.503 -2.455 0.144 +2.69 +0.21", "Si10 1.483 -0.576 -2.456 +2.70 +0.22", "Si11 -1.481 -0.581 -2.456 +2.70 +0.23", "Si12 -1.603 -0.648 2.776 +2.73 +0.23", "Si13 1.605 -0.648 2.776 +2.73 +0.22", "C14 -1.563 -2.421 2.063 -2.69 +0.30", "C15 1.570 -2.420 2.065 -2.69 +0.27", "C16 -1.565 1.213 -3.093 -2.71 +0.04"]}, "primitive_cell_Å": ["3.0779 0.0000 0.0000", "-1.5390 2.6655 0.0000", "0.0000 0.0000 10.0772"], "supercell_matrix": [[0, 4, 0], [2, -1, -1], [-5, -2, 0]], "nearest_image_Å": 12.3}, "run_times": ["r²SCAN relaxation in VASP, with core levels and a triplet's single point (161 atoms): 522 s on 16 vCPUs (AMD EPYC).", "r²SCAN relaxation of the perfect cell in VASP, with core levels and Bader charges (160 atoms): 369 s on 16 vCPUs (AMD EPYC).", "r²SCAN single point in VASP, and its Bader charges in critic2, 2 runs (160 to 161 atoms): 228 to 266 s each on 16 vCPUs (AMD EPYC).", "r²SCAN single points without a core hole and with each, in VASP, from a semilocal warm-up, 3 runs (160 to 161 atoms): 379 to 1,421 s each on 16 vCPUs (AMD EPYC).", "HSE06 single point without a core hole, in VASP, from a semilocal warm-up, 2 runs (160 to 161 atoms): 400 to 651 s each on 16 vCPUs (AMD EPYC).", "HSE06 single point with a core hole, in VASP, from a semilocal warm-up, 7 runs (160 to 161 atoms): 397 to 755 s each on 16 vCPUs (AMD EPYC, Intel Xeon).", "PBEsol single points without a core hole and with each, in VASP, from a semilocal warm-up, 3 runs (160 to 161 atoms): 191 to 416 s each on 16 vCPUs (AMD EPYC).", "PBEsol single point without a core hole, in VASP, from a semilocal warm-up (160 atoms): 72 s on 16 vCPUs (AMD EPYC)."]}